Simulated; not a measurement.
{"formula": "Ge3Te2Se", "space_group": "Pmmn", "property": "lattice thermal conductivity", "of": {"temperature_K": 300}, "method": {"name": "harmonic phonons by finite displacements in r²SCAN+rVV10", "program": "Our DFT code for the forces and phonopy 4.13 for the interpolation, with our own scripts for the force constants and sums", "known_error": "In our tests of r²SCAN, 11 of 136 crystals with a measured structure had an imaginary mode, and in 7 crystals whose lowest mode was at 20i to 73i cm⁻¹, VASP's lay within 9 cm⁻¹ of it."}, "notes": ["The values leave out spin–orbit coupling."], "caution": "Some of these results are doubtful; see the notes after them.", "values": {"conductivity_W_per_m_K": null}, "structure": {"origin_choice": 2, "cell": {"a": 4.131, "b": 12.363, "c": 5.924}, "sites": [["Ge", "2a", 0.25, 0.25, 0.2022], ["Ge", "4e", 0.25, 0.5897, 0.236], ["Te", "4e", 0.25, 0.5792, 0.7482], ["Se", "2a", 0.25, 0.25, 0.7727]], "relaxed_in": "r²SCAN+rVV10", "starting_structure": "a calculated one from the Alexandria database"}, "ground_state": {"method": "r²SCAN+rVV10", "program": "our DFT code", "energy_above_hull_meV_per_atom": 67, "magnetic_order": "none"}, "notes_on_the_results": {"notes": ["No conductivity was calculated, since the Boltzmann equation needs every phonon to be real.", "There are imaginary modes at 4 of the 8 wavevectors that were calculated. The lowest calculated mode is 98i cm⁻¹ at Γ. It has 60% of its kinetic energy on Ge, 20% on Se and 20% on Te, and moves the atoms mostly along a. Ge moves furthest. So the crystal would distort at 0 K, unless zero-point motion prevents it. Heat can make such a structure stable, which harmonic phonons can't show.", "The remaining notes are on the crystal's structure and ground state.", "Another structure of this formula, one from OQMD in space group P3m1, lies 22 meV per atom below the crystal.", "In r²SCAN+rVV10, a gap as narrow as this crystal's is often half the real one, or less."]}, "run_times": {"this_property": ["Our DFT code, r²SCAN+rVV10 single point, 51 runs: from 15 s (12 atoms, 192 k-points) to 69 s (24 atoms, 96 k-points) on 16 vCPUs (AMD EPYC), summing to 38 min.", "Our DFT code, r²SCAN DFPT permittivity and Born charges with their ground state (12 atoms, 150 k-points, 1,200-point k-mesh for the density and further k-points of its own for the field's response): 5.4 min on 16 vCPUs (AMD EPYC).", "phonopy, phonon spectrum and thermal properties from given force constants (12 atoms): 3 s on 4 vCPUs (AMD EPYC).", "phonopy, phonon density of states from given force constants (12 atoms): 2 s on 4 vCPUs (AMD EPYC).", "Together these used 12 vCPU-hours."]}}